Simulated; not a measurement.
{"formula": "YTi2TaO8", "space_group": "C2/m", "property": "refractive index and optical absorption", "method": {"name": "r²SCAN by independent particles, moved to HSE06's gap, without excitons, local fields, phonons or spin–orbit coupling", "program": "our DFT code", "known_error": "In our tests on 54 crystals with direct gaps over 1.2 eV, it missed the refractive index measured below the gap by 3% on average, while Abbe numbers were about a quarter too high, and absorption near the edge was often only half the measured."}, "notes": ["The onsets share the error of HSE06's gap. In our tests on 25 oxides of early transition metals to which it gave 2 to 4 eV, HSE06 missed the measured gap, mostly an edge of absorption, by 0.4 eV on average, and was usually too wide.", "The remaining notes are on the crystal's structure and ground state.", "The gap in r²SCAN is typically 20 to 30% too narrow, by our tests."], "values": {"refractive_index_at_long_wavelengths": 2.19, "electronic_permittivity": 4.78, "refractive_index_at_589_nm": 2.26, "refractive_index_at_589_nm_by_polarisation": {"at 4° from a": 2.15, "along b": 2.26, "nearly perpendicular to the ab plane": 2.35}, "birefringence_at_long_wavelengths": 0.184, "birefringence_at_589_nm": 0.199, "abbe_number": 24, "onset_of_direct_absorption_at_1_per_μm_eV": 4.38, "onset_above_band_gap_eV": 0.42, "onset_of_direct_absorption_at_10_per_μm_eV": 4.81, "direct_absorption_at_589_nm_per_μm": 0, "efficiency_of_an_ideal_solar_cell_0.5_μm_thick_by_direct_absorption_percent": 0.0}, "structure": {"cell": {"a": 6.847, "b": 6.554, "c": 6.383, "beta": 91.8}, "sites": [["Y", "2a", 0, 0, 0], ["Ti", "4i", 0.4675, 0, 0.7521], ["Ta", "2c", 0, 0, 0.5], ["O", "4i", 0.296, 0, 0.5141], ["O", "4i", 0.3232, 0, 0.9866], ["O", "8j", 0.001, 0.2073, 0.7235]], "relaxed_in": "r²SCAN", "starting_structure": "a calculated one from the Alexandria database"}, "ground_state": {"method": "r²SCAN", "program": "our DFT code", "energy_above_hull_meV_per_atom": 98, "magnetic_order": "none"}, "repeats": [{"of": "an absorption spectrum", "report": ["Optical spectrum by independent particles, in VASP with r²SCAN, on the structure that r²SCAN relaxed in our DFT code, without excitons, local fields, phonons or spin–orbit coupling. It takes from our DFT code what the highest bands add to ε₁. VASP's own direct gap at our DFT code's k-point is 2.91 eV, against 2.93 in our DFT code. VASP's spectrum is moved to the first run's gaps in HSE06, which weren't repeated here.", "It gives: Kane energy of the transition across the least direct gap, 0.00 eV; photon energy at which absorption reaches 1 per μm, 4.39 eV; height of the onset of absorption above the band gap, 0.43 eV; absorption coefficient at 589 nm, 0.00 per μm; spread of the onset of absorption between polarisations, 0.09 eV; refractive index at 589 nm, 2.26; birefringence at 589 nm, 0.199; electronic permittivity by independent particles, 4.79; Abbe number, 24.0; long-wave birefringence by independent particles, 0.183; limiting solar efficiency of a film 500 nm thick, 0.0%."]}], "notes_on_the_results": {"notes": ["Every transition is moved up by 1.21 eV, which makes the least direct gap 4.13 eV, as in HSE06. The band gap in HSE06 is 3.95 eV, and without phonons nothing is absorbed between the two.", "The transition across r²SCAN's least direct gap, at Γ, is forbidden or nearly so: its Kane energy 2|p|²/m is under 0.01 eV. The first transition at that point whose mean Kane energy is 1 eV or more lies 2.35 eV higher.", "Some polarisation reaches 1 per μm at 4.30 eV, and at 4.43 eV all of them do, a spread of 0.13 eV. The first polarisation lies at 19° from c and the last at 31° from c, 51° apart.", "Up to 11 eV, the mean ε₂, smoothed by 0.1 eV, has peaks of 6.4 at 5.4 eV and 5.9 at 7.2 eV."]}, "run_times": {"this_property": ["Our DFT code, HSE06 single point with band energies (12 atoms, 75 k-points, bands at 6 k-points): 18 s on 16 vCPUs (AMD EPYC).", "Our DFT code, r²SCAN single point with independent-particle optics (12 atoms, 108 k-points, 101 bands, k·p interpolation between the k-points): 78 s on 4 vCPUs (AMD EPYC).", "Our DFT code, r²SCAN single point with independent-particle optics (12 atoms, 108 k-points, 1 k-point for the optics, 39 empty bands): 14 s on 4 vCPUs (AMD EPYC).", "Together these used 11 vCPU-minutes."]}}